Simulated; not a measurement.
{"formula": "Ag2ZnCl5", "space_group": "C2/c", "property": "electric field gradients and quadrupole couplings", "method": {"name": "r²SCAN+rVV10", "program": "dft", "known_error": "In our tests on 74 crystals, 83 quadrupole couplings of various elements lay typically 10% from the measured ones, and within 25% four times in five, though small ones can be far off."}, "notes": ["The gradients are for atoms at rest. Vzz is the tensor's principal value of largest size. A coupling is the size of eQVzz/h, for the isotope's tabulated quadrupole moment Q (Stone, IAEA, INDC(NDS)-0833, 2021). A site's number counts its element's sites in the structure's order."], "caution": "Some of these results are doubtful; see the notes after them.", "structure": {"cell": {"a": 10.579, "b": 8.966, "c": 9.574, "beta": 117.73}, "sites": [["Ag", "4a", 0, 0, 0], ["Ag", "4c", 0.25, 0.25, 0], ["Zn", "4e", 0, 0.3928, 0.25], ["Cl", "4e", 0, 0.9298, 0.25], ["Cl", "8f", -0.0127, 0.2747, 0.0353], ["Cl", "8f", 0.1983, 0.4657, 0.8228]], "relaxed_in": "r²SCAN+rVV10", "starting_structure": "a calculated one from the Alexandria database"}, "values": {"sites": {"Ag1": {"Vzz_1e21_V_per_m2": 8.07, "asymmetry": 0.78}, "Ag2": {"Vzz_1e21_V_per_m2": -9.48, "asymmetry": 0.24}, "Zn": {"Vzz_1e21_V_per_m2": -1.41, "asymmetry": 0.93, "isotope": "67Zn", "quadrupole_coupling_size_MHz": 4.15, "highest_NQR_line_MHz": 1.11}, "Cl1": {"Vzz_1e21_V_per_m2": 23.3, "asymmetry": 0.01, "Vzz_axis": "at 15° to its shortest bond (to Ag)", "isotope": "35Cl", "quadrupole_coupling_size_MHz": 46.0, "highest_NQR_line_MHz": 23.0}, "Cl2": {"Vzz_1e21_V_per_m2": 13.6, "asymmetry": 0.53, "Vzz_axis": "at 28° to its shortest bond (to Zn)", "isotope": "35Cl", "quadrupole_coupling_size_MHz": 26.9, "highest_NQR_line_MHz": 14.0}, "Cl3": {"Vzz_1e21_V_per_m2": 12.0, "asymmetry": 0.73, "Vzz_axis": "at 21° to its shortest bond (to Zn)", "isotope": "35Cl", "quadrupole_coupling_size_MHz": 23.7, "highest_NQR_line_MHz": 12.9}}}, "ground_state": {"method": "r²SCAN+rVV10", "program": "dft", "energy_above_hull_meV_per_atom": 77, "magnetic_order": "none"}, "notes_on_the_results": {"notes": ["By Löwdin's projections, Cl1's p orbital along the axis of Vzz holds 1.60 electrons, and the two across it 1.94 each on average; Cl2's p orbital along the axis of Vzz holds 1.73 electrons, and the two across it 1.92 each on average; Cl3's p orbital along the axis of Vzz holds 1.77 electrons, and the two across it 1.93 each on average. These counts move charge from anions to cations, so they compare only between sites with like neighbours, and to about 0.03 electron. In our tests such counts followed large changes of a gradient, but not always those of about 10%.", "At Ag1, Ag2 and Zn, a coarser mesh of k-points may change the gradient by up to a quarter, or by 0.04 × 10²¹ V/m² where it is small.", "Where the asymmetry is near 1, Vzz's sign and axis say little.", "The remaining notes are on the crystal's structure and ground state.", "By the formula's charges, there are holes on its Ag or its anions, which r²SCAN+rVV10 may spread too far. So the real crystal may have moments or a gap, as most other salts with such holes do in our calculations."]}, "run_times": {"this_property": ["r²SCAN+rVV10 single point with electric field gradients, 2 runs (16 atoms): 33 s (245 k-points) and 45 s (486 k-points) on 16 vCPUs (Intel Xeon).", "r²SCAN+rVV10 single point (16 atoms, 245 k-points): 36 s on 16 vCPUs (Intel Xeon).", "Together these used 30 vCPU-minutes."]}}